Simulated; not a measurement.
{"formula": "Sr3B6O11F2", "space_group": "P2_1", "property": "electronic permittivity and Born charges", "method": {"name": "HSE06 perturbation theory, with the ions held, on the structure from r²SCAN", "program": "dft", "known_error": "In our tests of HSE06 on 19 crystals without moments, the electronic permittivity was typically 2% from the measured one, and at worst 35% too low."}, "notes": ["The indices and the reflectance, at normal incidence, hold well below the gap and above the vibrations, and the polarisability is by Clausius and Mossotti's relation. A single permittivity is a mean over directions, and the single index and the reflectance follow from the mean electronic permittivity. The principal indices are listed lowest first, and the birefringence is their spread.", "Tensors have x along a and y in the plane of a and b, and a Born tensor is that of the atom at its site's listed position, with a row for each direction of the field. An element's sites are numbered in the structure's order.", "The structure's stability wasn't tested in HSE06.", "The remaining notes are on the crystal's structure and ground state.", "The gap in r²SCAN is typically 20 to 30% too narrow, by our tests."], "structure": {"cell": {"a": 6.386, "b": 8.251, "c": 9.391, "beta": 101.55}, "sites": [["Sr", "2a", 0.0192, 0, 0.2369], ["Sr", "2a", 0.4354, 0.6391, 0.4683], ["Sr", "2a", 0.4536, 0.1555, 0.9474], ["B", "2a", 0.0094, 0.3154, 0.4439], ["B", "2a", 0.0698, 0.6382, 0.1436], ["B", "2a", 0.1044, 0.8607, 0.9369], ["B", "2a", 0.1078, 0.0988, 0.6272], ["B", "2a", 0.27, 0.3782, 0.2101], ["B", "2a", 0.3289, 0.8543, 0.7334], ["O", "2a", 0.0135, 0.1935, 0.7277], ["O", "2a", 0.0518, 0.4772, 0.4487], ["O", "2a", 0.0779, 0.0367, 0.9571], ["O", "2a", 0.0881, 0.292, 0.1628], ["O", "2a", 0.136, 0.7843, 0.079], ["O", "2a", 0.1622, 0.2111, 0.5148], ["O", "2a", 0.1809, 0.7518, 0.6281], ["O", "2a", 0.2726, 0.5435, 0.2003], ["O", "2a", 0.2959, 0.8265, 0.8785], ["O", "2a", 0.3075, 0.0237, 0.692], ["O", "2a", 0.4518, 0.295, 0.2727], ["F", "2a", 0.3357, 0.4404, 0.9021], ["F", "2a", 0.3722, 0.9209, 0.3884]], "relaxed_in": "r²SCAN", "starting_structure": "a measured one from the Crystallography Open Database"}, "values": {"electronic_permittivity": 2.58, "refractive_index": 1.61, "principal_refractive_indices": [1.578, 1.62, 1.62], "birefringence": 0.042, "reflectance_below_the_gap": 0.054, "electronic_polarisability_Å3_per_formula_unit": 20.0, "electronic_permittivity_tensor": [[2.58, 0, 0.06], [0, 2.62, 0], [0.06, 0, 2.53]], "born_charges_e": [{"site": "Sr1", "mean": 2.52, "tensor": [[2.12, -0.05, 0.04], [-0.07, 2.83, 0.07], [0.07, 0.08, 2.61]]}, {"site": "Sr2", "mean": 2.53, "tensor": [[2.72, -0.2, 0.04], [-0.16, 2.45, 0.25], [0.05, 0.21, 2.42]]}, {"site": "Sr3", "mean": 2.5, "tensor": [[2.68, 0.05, 0.24], [0.05, 2.55, 0.33], [0.22, 0.34, 2.28]]}, {"site": "B1", "mean": 2.12, "tensor": [[1.9, 0.04, 0.67], [-0.13, 2.8, -0.38], [0.81, -0.34, 1.65]]}, {"site": "B2", "mean": 2.44, "tensor": [[2.22, -0.01, -0.01], [0.07, 2.65, -0.11], [-0.18, -0.16, 2.44]]}, {"site": "B3", "mean": 2.43, "tensor": [[2.47, 0, -0.05], [-0.1, 2.35, -0.4], [-0.06, -0.19, 2.47]]}, {"site": "B4", "mean": 2.41, "tensor": [[2.19, -0.33, -0.04], [0.05, 2.57, -0.11], [-0.16, -0.16, 2.47]]}, {"site": "B5", "mean": 2.07, "tensor": [[2.64, -0.1, 0.79], [0.13, 2.41, -0.05], [0.73, -0.09, 1.16]]}, {"site": "B6", "mean": 2.4, "tensor": [[2.65, -0.07, 0.01], [0.12, 2.11, -0.07], [0.17, -0.05, 2.45]]}, {"site": "O1", "mean": -1.8, "tensor": [[-1.58, 0.18, 0.58], [0.11, -1.69, -0.08], [0.6, -0.13, -2.15]]}, {"site": "O2", "mean": -1.65, "tensor": [[-1.29, 0, -0.17], [0.1, -2.42, 0.25], [-0.16, 0.23, -1.24]]}, {"site": "O3", "mean": -1.73, "tensor": [[-1.5, 0.25, -0.17], [0.26, -2.17, 0.24], [-0.13, 0.23, -1.52]]}, {"site": "O4", "mean": -1.67, "tensor": [[-2.1, -0.22, -0.53], [-0.29, -1.54, -0.02], [-0.59, 0.03, -1.37]]}, {"site": "O5", "mean": -1.81, "tensor": [[-1.29, -0.11, 0.26], [-0.13, -2.09, 0.7], [0.34, 0.69, -2.05]]}, {"site": "O6", "mean": -1.72, "tensor": [[-1.51, 0.29, -0.14], [0.28, -1.95, 0.79], [-0.17, 0.81, -1.71]]}, {"site": "O7", "mean": -1.65, "tensor": [[-1.89, 0.01, -0.47], [-0.04, -1.44, -0.24], [-0.59, -0.22, -1.61]]}, {"site": "O8", "mean": -1.66, "tensor": [[-1.67, 0.32, -0.25], [0.23, -2.1, 0.24], [-0.2, 0.2, -1.2]]}, {"site": "O9", "mean": -1.8, "tensor": [[-2.06, 0.12, 0.47], [0.08, -1.32, 0.26], [0.43, 0.21, -2.03]]}, {"site": "O10", "mean": -1.72, "tensor": [[-1.76, 0.3, -0.25], [0.25, -1.91, 0.33], [-0.25, 0.34, -1.51]]}, {"site": "O11", "mean": -1.69, "tensor": [[-2.53, 0.15, -0.49], [0.13, -1.24, 0.23], [-0.4, 0.24, -1.28]]}, {"site": "F1", "mean": -1.26, "tensor": [[-1.25, 0.06, -0.28], [0.03, -1.4, -0.05], [-0.28, -0.04, -1.12]]}, {"site": "F2", "mean": -1.26, "tensor": [[-1.16, 0.01, -0.24], [-0.03, -1.46, -0.05], [-0.26, -0.02, -1.16]]}]}, "ground_state": {"method": "r²SCAN", "program": "dft", "energy_above_hull_meV_per_atom": 0, "magnetic_order": "none"}, "run_times": {"this_property": ["HSE06 single point (44 atoms, 6 k-points): 23 s on 16 vCPUs (AMD EPYC).", "HSE06 DFPT permittivity and Born charges with their ground state (44 atoms, 6 k-points, further k-points of its own for the field's response): 2.5 min on 16 vCPUs (AMD EPYC).", "Together these used 46 vCPU-minutes."]}}